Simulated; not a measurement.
{"case": "S in place of Ge or Si at the interface of Si₀.₅Ge₀.₅ on Si(111)", "method": "The results below are calculated by density functional theory, and not measured. Each follows the name of its functional. The learned potential PET-MAD relaxed 280 starting structures. From its lowest, undistorted sites and displacements of the best, r²SCAN in our DFT code (PAW, 500 eV, Gaussian smearing of 0.1 eV) relaxed 45 to 0.02 eV/Å on a shifted 3×3 k-mesh, and gave the listed sites' values on 9×9. The cell keeps the clean superlattice's size. HSE06, also in our DFT code, ran on the whole cell at r²SCAN's structures. Its value is its difference from r²SCAN on 3×3, added to r²SCAN's. Taking that on 2×2 instead moves the energies and shifts that are given by up to 0.01 eV. Band edges are the bulk crystal's in the same functional, placed in the cell by the potential at its atoms. For the lower density, only each region's lowest site, and any undistorted rival of a distorted one, were relaxed again by r²SCAN in a wider cell, with spin where they had it and values on 4×4. The meshes leave a change of under about 0.03 eV between the densities unresolved. A site has spin only where a moment is given. Nothing has spin–orbit coupling.", "check_against_measurements": "Eight partition energies, of B, P and As between Si or Ge and SiGe and of Be and Zn at junctions on GaAs and InP, were compared with values worked out from measured concentrations, after scaling to the measured alloy where that differed. r²SCAN had the preferred side right in all eight and missed them by 0.05 eV (root mean square), and HSE06 by 0.07 eV, against 0.12 eV for guessing no preference. Arsenic was tested only against Ge, and the values on Si are means over two ordered alloys, of which that with 25% Ge gave P no preference. No measurement tested the segregation energies to the interface itself, the shifts, the offsets, any interstitial, any other dopant or host, or any other sort of junction.", "numerical_checks": "In 13 cases at such junctions, r²SCAN single points in VASP came within 0.02 eV of our DFT code's for one segregation energy each and any shift, and a finer k-mesh moved those by up to 0.02 eV. A longer search found no lower site for that energy. In eight more, with Li, Na, Cu, Br, Tl, Pb, Sc and Cd, r²SCAN in VASP came within 0.03 eV.", "limits": "This is one ordered interface at 0 K, with one dopant atom in each cell. It has no steps, dislocations, vacancies, clusters or second phases, which can dominate a real sample, and nothing tests whether so much of the dopant would dissolve.", "interface": "Calculated figures here are r²SCAN's, unless another method is named. The cell is a coherent (111) superlattice of 28 Å of Si and 29 Å of Si₀.₅Ge₀.₅, in the diamond structure, at r²SCAN's lattice constant of Si (a = 5.444 Å). The Si₀.₅Ge₀.₅ is compressed by 1.9% in the plane. The Si₀.₅Ge₀.₅ is an ordered stand-in for the random alloy, in which every atom has two Ge and two Si neighbours. The interfaces lie between bilayers. The atoms and the period were relaxed in r²SCAN from the ideal lattice's sites. No intermixed or stepped interface was tried, and there are no dislocations.", "definitions": "The segregation energy is that of the cell with S on the lowest site found at the interface, less that with it on the lowest found in one side's interior, both in place of Ge or Si. It is negative where the dopant prefers the interface, which reaches from about 4.5 Å under the boundary to 3.2 Å over it. The boundary is the height at which Si, below, meets Si₀.₅Ge₀.₅. The energies in sites count from that lowest site at the interface. Every cell is neutral and has one dopant, so in an interior too the dopants form a sheet. Its carriers can pass to the other side, 1 to 2 nm away, so that reference isn't a bulk crystal's at a set Fermi level. The shift is the rise that the dopant gives to the bands of Si₀.₅Ge₀.₅ against those of Si, from the electrostatic potential at each side's deep atoms, followed along its slope to the boundary. Only one of the cell's two interfaces is doped. An offset is the edge of Si₀.₅Ge₀.₅ less that of Si. S was also tried as an interstitial, with DFT only where the potential put that near the lowest. Sites that replace different atoms are compared at the chemical potentials that the crystals Si and SiGe set.", "warnings": ["The alloy is one ordered arrangement. In r²SCAN two such alloys on Si departed from a steady trend with Ge by about 0.1 eV in the conduction offset and 0.06 eV in donors' energies, so smaller values needn't have a random alloy's sign.", "Some of these results are doubtful; see the notes after them."], "dopant_density_in_1e14_per_cm2": 1.95, "segregation_energy_eV": {"from the interior of Si": {"r2SCAN": -0.07, "HSE06": -0.08}, "from the interior of Si₀.₅Ge₀.₅": {"r2SCAN": -0.17, "HSE06": -0.17}}, "band_offset_shift_eV": {"r2SCAN": null, "HSE06": null}, "lowest_site_at_the_interface": {"relaxed_in": "r2SCAN", "place": "the second atomic layer of Si", "sort": "in place of Si", "height_over_the_boundary_A": -2.2, "neighbours": "2 Si at 2.18 to 2.20 Å", "replaces_atom": 66, "an_atom_beside_it_bonds_to_one_beside_its_copy_in_the_next_cell": true, "largest_move_of_another_atom_A": 0.8}, "partition_energy_eV": {"inside Si₀.₅Ge₀.₅ less inside Si": {"r2SCAN": 0.1, "HSE06": 0.09}}, "band_offsets_eV": {"r2SCAN": {"clean": {"valence": 0.41, "conduction": 0.07}}, "HSE06": {"clean": {"valence": 0.45, "conduction": 0.04}}}, "at_a_lower_density_in_r2SCAN": {"dopant_density_in_1e14_per_cm2": 0.65, "segregation_energy_eV": {"from the interior of Si": 0.01, "from the interior of Si₀.₅Ge₀.₅": -0.16}, "band_offset_shift_eV": null, "neighbours_at_the_interface": "4 Si at 2.40 to 2.55 Å"}, "sites": [{"relaxed_in": "r2SCAN", "place": "the interior of Si", "sort": "in place of Si", "height_over_the_boundary_A": -14.7, "neighbours": "2 Si at 2.18 to 2.20 Å", "replaces_atom": 33, "an_atom_beside_it_bonds_to_one_beside_its_copy_in_the_next_cell": true, "largest_move_of_another_atom_A": 0.8, "counts_as_the_interface": false, "energy_eV": {"r2SCAN": 0.07, "HSE06": 0.08}}, {"relaxed_in": "r2SCAN", "place": "the sixth atomic layer of Si", "sort": "in place of Si", "height_over_the_boundary_A": -8.4, "neighbours": "2 Si at 2.18 to 2.20 Å", "replaces_atom": 49, "an_atom_beside_it_bonds_to_one_beside_its_copy_in_the_next_cell": true, "largest_move_of_another_atom_A": 0.8, "counts_as_the_interface": false, "energy_eV": {"r2SCAN": 0.07}}, {"relaxed_in": "r2SCAN", "place": "the third atomic layer of Si", "sort": "in place of Si", "height_over_the_boundary_A": -4.2, "neighbours": "2 Si at 2.18 to 2.20 Å", "replaces_atom": 64, "an_atom_beside_it_bonds_to_one_beside_its_copy_in_the_next_cell": true, "largest_move_of_another_atom_A": 0.8, "counts_as_the_interface": true, "energy_eV": {"r2SCAN": 0.07}, "band_offset_shift_eV": {"r2SCAN": null}}, {"relaxed_in": "r2SCAN", "place": "the second atomic layer of Si", "sort": "in place of Si", "height_over_the_boundary_A": -2.2, "neighbours": "2 Si at 2.18 to 2.20 Å", "replaces_atom": 68, "an_atom_beside_it_bonds_to_one_beside_its_copy_in_the_next_cell": true, "largest_move_of_another_atom_A": 0.8, "counts_as_the_interface": true, "energy_eV": {"r2SCAN": 0.04}, "band_offset_shift_eV": {"r2SCAN": null}}, {"relaxed_in": "r2SCAN", "place": "the second atomic layer of Si", "sort": "in place of Si", "height_over_the_boundary_A": -2.2, "neighbours": "2 Si at 2.18 to 2.20 Å", "replaces_atom": 66, "an_atom_beside_it_bonds_to_one_beside_its_copy_in_the_next_cell": true, "largest_move_of_another_atom_A": 0.8, "counts_as_the_interface": true, "energy_eV": {"r2SCAN": 0.0, "HSE06": 0.0}, "band_offset_shift_eV": {"r2SCAN": null, "HSE06": null}}, {"relaxed_in": "r2SCAN", "place": "the second atomic layer of Si", "sort": "in place of Si", "height_over_the_boundary_A": -2.1, "neighbours": "2 Si at 2.18 to 2.20 Å", "replaces_atom": 67, "an_atom_beside_it_bonds_to_one_beside_its_copy_in_the_next_cell": true, "largest_move_of_another_atom_A": 0.8, "counts_as_the_interface": true, "energy_eV": {"r2SCAN": 0.02, "HSE06": 0.02}, "band_offset_shift_eV": {"r2SCAN": null, "HSE06": null}}, {"relaxed_in": "r2SCAN", "place": "the first atomic layer of Si", "sort": "in place of Si", "height_over_the_boundary_A": -1.0, "neighbours": "2 Si at 2.18 to 2.21 Å", "replaces_atom": 69, "an_atom_beside_it_bonds_to_one_beside_its_copy_in_the_next_cell": true, "largest_move_of_another_atom_A": 0.8, "counts_as_the_interface": true, "energy_eV": {"r2SCAN": 0.1}, "band_offset_shift_eV": {"r2SCAN": null}}, {"relaxed_in": "r2SCAN", "place": "the interior of Si₀.₅Ge₀.₅", "sort": "in place of Si", "height_over_the_boundary_A": 13.8, "neighbours": "2 Si at 2.17 to 2.21 Å", "replaces_atom": 105, "an_atom_beside_it_bonds_to_one_beside_its_copy_in_the_next_cell": true, "largest_move_of_another_atom_A": 0.8, "counts_as_the_interface": false, "energy_eV": {"r2SCAN": 0.17, "HSE06": 0.17}}, {"relaxed_in": "r2SCAN", "place": "the interior of Si₀.₅Ge₀.₅", "sort": "in place of Ge", "height_over_the_boundary_A": 13.9, "neighbours": "2 Si at 2.17 to 2.21 Å", "replaces_atom": 106, "an_atom_beside_it_bonds_to_one_beside_its_copy_in_the_next_cell": true, "largest_move_of_another_atom_A": 0.7, "counts_as_the_interface": false, "energy_eV": {"r2SCAN": 0.18}}], "change_in_an_electrons_potential_energy": {"about": "In r²SCAN, with the dopant on that lowest site: the median over the other atoms in slices of 4 Å, against the deep atoms of Si.", "height_over_the_boundary_A": [-27, -22, -17, -14, -10, -6, -2, 2, 6, 10, 15, 18, 22, 26], "eV": [0.04, 0.02, 0.01, 0.0, -0.01, -0.01, 0.1, 0.07, 0.09, 0.09, 0.08, 0.07, 0.06, 0.05]}, "why_null": ["For r²SCAN's shift, HSE06's shift and a shift in sites: a site's form may exist only in a dense sheet, and no wider cell bore it out.", "For the lower density's shift: the doped cell has a partly filled band or bent bands, so that the shift depends on where it's read."], "structures": {"about": "Cartesian positions in Å, both relaxed in r²SCAN. The doped one has the lowest site at the interface, and began from PET-MAD's relaxed structure. Atoms count from 1.", "cell": [[7.6995, 0.0, 0.0], [-3.8497, 6.668, 0.0], [0.0, 0.0, 57.3353]], "boundary_z": 27.82, "clean": ["Si 3.849 0.006 0.681", "Si -1.934 3.334 0.719", "Si 1.935 3.334 0.684", "Si 0.000 -0.005 0.722", "Si 0.005 2.226 1.476", "Si -1.918 5.559 1.490", "Si 1.918 5.554 1.479", "Si 3.846 2.219 1.494", "Si 0.002 2.225 3.837", "Si -1.921 5.558 3.847", "Si 1.920 5.555 3.838", "Si 3.847 2.220 3.849", "Si 1.923 1.111 4.634", "Si 5.777 1.110 4.624", "Si 3.849 4.446 4.624", "Si 0.001 4.444 4.634", "Si 1.923 1.111 6.990", "Si 5.776 1.111 6.983", "Si 3.849 4.446 6.983", "Si 0.000 4.444 6.989", "Si 3.850 0.000 7.771", "Si -1.926 3.333 7.771", "Si 1.926 3.334 7.774", "Si -0.001 -0.001 7.773", "Si 3.849 0.000 10.129", "Si -1.926 3.333 10.129", "Si 1.925 3.334 10.131", "Si -0.001 -0.001 10.130", "Si -0.001 2.222 10.915", "Si -1.925 5.556 10.915", "Si 1.924 5.556 10.916", "Si 3.849 2.222 10.916", "Si -0.001 2.222 13.273", "Si -1.926 5.556 13.273", "Si 1.924 5.556 13.273", "Si 3.849 2.222 13.273", "Si 1.924 1.111 14.059", "Si 5.774 1.111 14.059", "Si 3.849 4.445 14.059", "Si -0.001 4.445 14.059", "Si 1.924 1.111 16.417", "Si 5.773 1.111 16.415", "Si 3.848 4.445 16.417", "Si -0.001 4.445 16.416", "Si 3.849 -0.001 17.203", "Si -1.925 3.333 17.201", "Si 1.923 3.334 17.203", "Si -0.002 0.000 17.202", "Si 3.849 -0.001 19.561", "Si -1.926 3.333 19.558", "Si 1.922 3.334 19.561", "Si -0.003 0.000 19.558", "Si -0.002 2.221 20.348", "Si -1.928 5.556 20.342", "Si 1.925 5.556 20.349", "Si 3.849 2.223 20.343", "Si -0.003 2.221 22.707", "Si -1.929 5.556 22.698", "Si 1.925 5.557 22.708", "Si 3.849 2.224 22.698", "Si 1.928 1.109 23.485", "Si 5.769 1.112 23.493", "Si 3.851 4.442 23.494", "Si -0.004 4.447 23.483", "Si 1.929 1.109 25.842", "Si 5.766 1.114 25.853", "Si 3.852 4.442 25.856", "Si -0.006 4.449 25.838", "Si 3.848 -0.005 26.650", "Si -1.917 3.334 26.647", "Si 1.914 3.334 26.613", "Si -0.001 0.005 26.610", "Si 3.831 -0.016 29.013", "Si -1.897 3.345 29.009", "Ge 1.891 3.325 29.007", "Ge 0.019 0.018 29.002", "Si -0.025 2.229 29.863", "Si -1.913 5.544 29.814", "Ge 1.910 5.573 29.867", "Ge 3.872 2.216 29.812", "Si -0.023 2.210 32.226", "Ge -1.953 5.546 32.211", "Si 1.948 5.569 32.261", "Ge 3.871 2.238 32.247", "Ge 1.904 1.124 33.081", "Si 5.791 1.102 33.052", "Si 3.832 4.455 33.085", "Ge 0.017 4.436 33.043", "Si 1.944 1.122 35.480", "Ge 5.750 1.103 35.447", "Si 3.831 4.435 35.451", "Ge 0.018 4.459 35.477", "Si 3.830 0.011 36.308", "Ge -1.947 3.348 36.316", "Si 1.943 3.324 36.272", "Ge 0.019 -0.010 36.275", "Si 3.829 -0.010 38.675", "Si -1.906 3.345 38.712", "Ge 1.901 3.325 38.669", "Ge 0.019 0.013 38.708", "Si -0.018 2.234 39.535", "Si -1.905 5.547 39.502", "Ge 1.901 5.570 39.541", "Ge 3.868 2.212 39.504", "Si -0.020 2.213 41.903", "Ge -1.947 5.548 41.898", "Si 1.943 5.567 41.938", "Ge 3.868 2.235 41.936", "Ge 1.901 1.125 42.769", "Si 5.795 1.101 42.729", "Si 3.832 4.457 42.762", "Ge 0.018 4.434 42.732", "Si 1.943 1.122 45.165", "Ge 5.753 1.102 45.126", "Si 3.831 4.436 45.129", "Ge 0.019 4.457 45.165", "Si 3.831 0.012 45.989", "Ge -1.949 3.347 45.998", "Si 1.946 3.323 45.955", "Ge 0.019 -0.012 45.961", "Si 3.830 -0.009 48.356", "Si -1.907 3.344 48.395", "Ge 1.905 3.324 48.351", "Ge 0.020 0.011 48.393", "Si -0.016 2.235 49.214", "Si -1.903 5.546 49.187", "Ge 1.900 5.569 49.220", "Ge 3.868 2.210 49.191", "Si -0.018 2.214 51.580", "Ge -1.943 5.547 51.586", "Si 1.942 5.566 51.615", "Ge 3.868 2.233 51.625", "Ge 1.897 1.125 52.456", "Si 5.800 1.098 52.406", "Si 3.830 4.459 52.439", "Ge 0.023 4.431 52.422", "Si 1.938 1.123 54.853", "Ge 5.762 1.098 54.800", "Si 3.825 4.440 54.803", "Ge 0.024 4.452 54.857", "Si 3.834 0.016 55.653", "Ge -1.958 3.345 55.661", "Si 1.955 3.322 55.658", "Ge 0.020 -0.018 55.666"], "doped": ["Si 3.814 0.010 0.615", "Si -1.968 3.338 0.653", "Si 1.900 3.338 0.619", "Si -0.034 -0.001 0.657", "Si -0.028 2.229 1.409", "Si -1.951 5.562 1.423", "Si 1.886 5.558 1.412", "Si 3.814 2.222 1.428", "Si -0.020 2.223 3.769", "Si -1.943 5.556 3.779", "Si 1.898 5.553 3.770", "Si 3.825 2.218 3.781", "Si 1.902 1.108 4.564", "Si 5.757 1.107 4.554", "Si 3.829 4.443 4.554", "Si -0.019 4.441 4.563", "Si 1.913 1.103 6.918", "Si 5.766 1.102 6.912", "Si 3.839 4.438 6.912", "Si -0.009 4.436 6.917", "Si 3.842 -0.010 7.697", "Si -1.934 3.324 7.697", "Si 1.918 3.325 7.700", "Si -0.009 -0.010 7.702", "Si 3.852 -0.015 10.053", "Si -1.923 3.319 10.053", "Si 1.927 3.320 10.055", "Si 0.002 -0.016 10.058", "Si 0.004 2.207 10.839", "Si -1.920 5.540 10.840", "Si 1.928 5.541 10.841", "Si 3.854 2.207 10.837", "Si 0.013 2.202 13.196", "Si -1.909 5.535 13.197", "Si 1.938 5.536 13.196", "Si 3.864 2.202 13.191", "Si 1.941 1.090 13.977", "Si 5.789 1.090 13.978", "Si 3.865 4.422 13.977", "Si 0.017 4.423 13.985", "Si 1.952 1.086 16.332", "Si 5.798 1.086 16.334", "Si 3.875 4.417 16.332", "Si 0.028 4.417 16.344", "Si 3.876 -0.026 17.122", "Si -1.899 3.307 17.121", "Si 1.957 3.304 17.128", "Si 0.027 -0.027 17.107", "Si 3.884 -0.031 19.479", "Si -1.889 3.304 19.476", "Si 1.970 3.298 19.488", "Si 0.037 -0.031 19.458", "Si 0.036 2.185 20.248", "Si -1.894 5.527 20.258", "Si 1.968 5.530 20.249", "Si 3.901 2.184 20.283", "Si 0.057 2.187 22.601", "Si -1.900 5.531 22.612", "Si 1.978 5.512 22.601", "Si 3.920 2.174 22.649", "Si 1.977 1.083 23.403", "Si 5.858 1.055 23.413", "Si 3.890 4.400 23.411", "Si 0.037 4.417 23.348", "Si 1.820 1.111 25.745", "S 5.736 1.123 25.586", "Si 3.785 4.520 25.758", "Si 0.096 4.383 25.669", "Si 3.165 -0.441 26.817", "Si -1.890 4.127 26.813", "Si 1.940 3.308 26.564", "Si -0.195 0.106 26.403", "Si 3.664 0.005 29.044", "Si -2.011 3.460 29.038", "Ge 1.786 3.374 28.952", "Ge -0.155 0.105 28.852", "Si -0.144 2.289 29.798", "Si -2.115 5.647 29.850", "Ge 1.788 5.627 29.804", "Ge 3.763 2.265 29.749", "Si -0.150 2.274 32.167", "Ge -2.144 5.641 32.229", "Si 1.813 5.623 32.205", "Ge 3.748 2.294 32.195", "Ge 1.773 1.217 33.066", "Si 5.669 1.157 32.995", "Si 3.674 4.501 33.070", "Ge -0.141 4.510 32.971", "Si 1.821 1.192 35.455", "Ge 5.629 1.157 35.393", "Si 3.692 4.481 35.426", "Ge -0.111 4.516 35.413", "Si 3.709 0.066 36.256", "Ge -2.069 3.401 36.264", "Si 1.805 3.386 36.248", "Ge -0.104 0.043 36.228", "Si 3.717 0.038 38.624", "Si -2.019 3.392 38.661", "Ge 1.779 3.378 38.638", "Ge -0.094 0.061 38.660", "Si -0.135 2.279 39.494", "Si -2.016 5.593 39.450", "Ge 1.789 5.623 39.499", "Ge 3.753 2.260 39.450", "Si -0.124 2.253 41.858", "Ge -2.048 5.588 41.846", "Si 1.842 5.610 41.893", "Ge 3.767 2.275 41.883", "Ge 1.802 1.164 42.716", "Si 5.693 1.142 42.683", "Si 3.733 4.497 42.709", "Ge -0.082 4.474 42.682", "Si 1.856 1.154 45.111", "Ge 5.663 1.136 45.077", "Si 3.743 4.469 45.075", "Ge -0.069 4.490 45.113", "Si 3.744 0.044 45.936", "Ge -2.036 3.381 45.945", "Si 1.860 3.355 45.900", "Ge -0.068 0.021 45.906", "Si 3.754 0.017 48.302", "Si -1.982 3.370 48.340", "Ge 1.830 3.349 48.295", "Ge -0.054 0.036 48.337", "Si -0.089 2.259 49.156", "Si -1.976 5.571 49.131", "Ge 1.827 5.593 49.162", "Ge 3.795 2.235 49.134", "Si -0.079 2.233 51.521", "Ge -2.005 5.565 51.528", "Si 1.881 5.584 51.556", "Ge 3.807 2.250 51.566", "Ge 1.837 1.143 52.396", "Si 5.741 1.115 52.345", "Si 3.770 4.476 52.379", "Ge -0.037 4.448 52.361", "Si 1.890 1.134 54.791", "Ge 5.714 1.108 54.738", "Si 3.777 4.451 54.740", "Ge -0.023 4.463 54.794", "Si 3.788 0.026 55.589", "Ge -2.004 3.355 55.597", "Si 1.910 3.332 55.595", "Ge -0.026 -0.007 55.602"]}, "notes_on_the_results": {"warnings": ["On one or more of the main sites, an atom beside S bonds to one beside its copy in the next cell. A lone dopant may not be able to take that form, so any values at the lower density are the better guide."]}, "run_times": ["r²SCAN relaxation in our DFT code, 55 runs (144 to 145 atoms): 94 to 296 s each on 16 vCPUs (AMD EPYC).", "search of the dopant's sites with the learned potential PET-MAD (144 atoms): 430 s on 16 vCPUs (Intel Xeon).", "r²SCAN single point in our DFT code, 21 runs (2 to 144 atoms): 4 to 175 s each on 16 vCPUs (AMD EPYC).", "r²SCAN single point in our DFT code, 10 runs (144 atoms): 152 to 258 s each on 32 vCPUs (AMD EPYC).", "HSE06 single point in our DFT code, 5 runs (144 atoms): 117 to 138 s each on 32 vCPUs (AMD EPYC).", "HSE06 single point in our DFT code, 5 runs (144 atoms): 77 to 115 s each on 16 vCPUs (AMD EPYC).", "r²SCAN relaxation in our DFT code, 4 runs (432 atoms): 217 to 1,030 s each on 32 vCPUs (AMD EPYC).", "r²SCAN single point in our DFT code, 4 runs (432 atoms): 240 to 981 s each on 60 vCPUs (Intel Xeon).", "r²SCAN band edges of a bulk crystal in our DFT code, 4 runs (2 to 8 atoms): 4 to 33 s each on 16 vCPUs (AMD EPYC).", "HSE06 band edges of a bulk crystal in our DFT code, 2 runs (2 to 8 atoms): 6 to 48 s each on 16 vCPUs (AMD EPYC)."]}